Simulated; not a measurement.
{"formula": "Bi4Nb2O11", "space_group": "P-1", "property": "dielectric response", "method": {"name": "r²SCAN perturbation theory, at 0 K", "program": "dft", "known_error": "In our tests of r²SCAN on salts of Pb or Bi, without spin–orbit coupling, the static permittivity was typically 17% from the measured one and up to 68% (12 crystals), and no electronic permittivity under 10 was compared with a measurement."}, "notes": ["The indices and the reflectance, at normal incidence, hold well below the gap and above the vibrations, and the polarisability is by Clausius and Mossotti's relation. A single permittivity is a mean over directions, and the single index and the reflectance follow from the mean electronic permittivity. The principal indices are listed lowest first, and the birefringence is their spread.", "Tensors have x along a and y in the plane of a and b, and a Born tensor is that of the atom at its site's listed position, with a row for each direction of the field. An element's sites are numbered in the structure's order.", "The listed frequencies are harmonic, at Γ and transverse, with each degenerate set given once. Stability away from Γ wasn't calculated."], "caution": "Some of these results are doubtful; see the notes after them.", "values": {"static_permittivity": 84.1, "electronic_permittivity": 5.91, "ionic_permittivity": 78.2, "refractive_index": 2.43, "principal_refractive_indices": [2.371, 2.455, 2.464], "birefringence": 0.093, "reflectance_below_the_gap": 0.174, "electronic_polarisability_Å3_per_formula_unit": 36.7, "static_permittivity_tensor": [[95.9, -28.7, -16.2], [-28.7, 107, -6.3], [-16.2, -6.3, 49.3]], "electronic_permittivity_tensor": [[5.92, -0.05, -0.21], [-0.05, 6.01, -0.06], [-0.21, -0.06, 5.78]], "born_charges_e": [{"site": "Bi1", "mean": 4.13, "tensor": [[4.21, -0.03, -0.49], [0.05, 4.94, 0.12], [-0.56, 0.09, 3.24]]}, {"site": "Bi2", "mean": 4.68, "tensor": [[5.61, -0.07, -0.55], [-0.21, 4.78, -0.05], [-0.36, -0.12, 3.64]]}, {"site": "Bi3", "mean": 4.64, "tensor": [[4.82, -0.24, 0.11], [-0.26, 4.82, -0.35], [0.44, -0.37, 4.28]]}, {"site": "Bi4", "mean": 4.48, "tensor": [[4.44, 0.1, -0.7], [0.11, 4.96, 0.16], [-0.4, 0.45, 4.04]]}, {"site": "Nb1", "mean": 8.05, "tensor": [[7.45, 0.18, 0.26], [0.52, 8.13, -0.58], [-0.26, 0.03, 8.57]]}, {"site": "Nb2", "mean": 7.79, "tensor": [[7.38, -0.54, -0.13], [-0.71, 8.18, 0.16], [-0.48, -0.56, 7.8]]}, {"site": "O1", "mean": -2.69, "tensor": [[-2.79, 0.09, -0.57], [0.21, -2.27, -0.16], [-0.59, -0.11, -3.01]]}, {"site": "O2", "mean": -2.69, "tensor": [[-1.97, -0.05, 0.49], [-0.14, -3.0, 0.25], [0.15, 0.11, -3.09]]}, {"site": "O3", "mean": -3.08, "tensor": [[-5.32, -0.85, -0.3], [-0.79, -2.72, -0.18], [0.45, -0.01, -1.19]]}, {"site": "O4", "mean": -3.07, "tensor": [[-5.14, 1.27, -0.64], [1.16, -2.63, 0.25], [-0.09, 0.16, -1.44]]}, {"site": "O5", "mean": -3.04, "tensor": [[-3.64, 0.58, 0.17], [0.85, -2.97, -0.18], [-0.4, -0.08, -2.5]]}, {"site": "O6", "mean": -2.97, "tensor": [[-3.5, -0.72, 0.35], [-0.89, -2.89, 0.31], [-0.32, 0.14, -2.53]]}, {"site": "O7", "mean": -3.39, "tensor": [[-1.98, -0.07, 0.11], [-0.15, -6.55, 0.02], [0.22, -0.06, -1.63]]}, {"site": "O8", "mean": -3.16, "tensor": [[-2.38, 0.18, 0.18], [0.31, -2.78, -0.5], [0.18, -0.63, -4.31]]}, {"site": "O9", "mean": -2.9, "tensor": [[-2.72, -0.1, 0.22], [-0.24, -2.58, 0.3], [0.09, 0.22, -3.38]]}, {"site": "O10", "mean": -3.38, "tensor": [[-2.75, 0.35, 0.06], [0.25, -6.02, 0.14], [-0.03, 0.33, -1.36]]}, {"site": "O11", "mean": -3.42, "tensor": [[-1.71, -0.08, 1.41], [-0.07, -1.41, 0.28], [1.95, 0.42, -7.13]]}], "infrared_active_frequencies_cm-1": [44, 49, 63, 66, 71, 81, 88, 92, 118, 119, 128, 131, 145, 153, 164, 178, 179, 205, 218, 227, 235, 240, 258, 265, 268, 275, 295, 297, 309, 338, 347, 368, 371, 377, 390, 410, 432, 450, 474, 508, 523, 534, 541, 579, 606, 652, 809, 838], "permittivity_that_each_adds": [9.92, 3.56, 1.65, 2.04, 5.12, 6.4, 8.4, 1.63, 1.07, 0.63, 7.32, 12.1, 1.03, 3.23, 1.45, 1.08, 0.2, 1.02, 2.37, 0.49, 0.12, 0.77, 0.61, 0.79, 0.19, 0.27, 0.62, 0.32, 0.07, 0.41, 0.12, 0.36, 0.21, 0.23, 0.07, 0.16, 0.39, 0.09, 0.38, 0.38, 0.17, 0.19, 0.1, 0.07, 0.02, 0.27, 0.09, 0.0], "other_optical_frequencies_cm-1": [41, 44, 47, 57, 63, 68, 78, 85, 90, 93, 104, 116, 119, 127, 134, 138, 150, 165, 173, 185, 203, 214, 214, 228, 248, 264, 270, 272, 298, 303, 321, 335, 348, 358, 370, 380, 384, 396, 423, 426, 447, 470, 487, 521, 533, 582, 589, 613, 650, 727, 871], "highest_polar_longitudinal_frequency_cm-1": 847}, "structure": {"cell": {"a": 6.627, "b": 7.693, "c": 9.901, "alpha": 79.13, "beta": 89.81, "gamma": 89.76}, "sites": [["Bi", "2i", 0.075, 0.0537, 0.3165], ["Bi", "2i", 0.1247, 0.551, 0.3332], ["Bi", "2i", 0.2495, 0.8715, 0.0228], ["Bi", "2i", 0.2659, 0.3763, 0.0211], ["Nb", "2i", 0.4021, 0.1932, 0.6919], ["Nb", "2i", 0.41, 0.6935, 0.6834], ["O", "2i", 0.0415, 0.0907, 0.1041], ["O", "2i", 0.1027, 0.6125, 0.1187], ["O", "2i", 0.1314, 0.6517, 0.6703], ["O", "2i", 0.1333, 0.2612, 0.6492], ["O", "2i", 0.2819, 0.8523, 0.264], ["O", "2i", 0.2804, 0.2736, 0.2618], ["O", "2i", 0.3431, 0.945, 0.7128], ["O", "2i", 0.3902, 0.1754, 0.8935], ["O", "2i", 0.4128, 0.6353, 0.9024], ["O", "2i", 0.4876, 0.4525, 0.6854], ["O", "2i", 0.4923, 0.7819, 0.5001]], "relaxed_in": "r²SCAN", "starting_structure": "a guess, made by putting other elements into another crystal's structure, and relaxing or resizing it with learned potentials"}, "ground_state": {"method": "r²SCAN", "program": "dft", "energy_above_hull_meV_per_atom": 0, "magnetic_order": "none"}, "notes_on_the_results": {"notes": ["The k-mesh may be coarse for the vibrations. It wasn't refined further, since a small error in their forces would change the static permittivity by under 4%.", "Of the 78.2 that the ions add to the mean permittivity, 12.1 comes from the vibration at 131 cm⁻¹ (kinetic energy 62% O, 20% Nb and 18% Bi), 9.92 from that at 44 cm⁻¹ (85% Bi and 11% Nb) and 8.40 from that at 88 cm⁻¹ (46% Bi, 40% O and 14% Nb). The polar vibrations' mean frequency, weighted by what each adds and taken over inverse squares, is 80 cm⁻¹.", "The lowest optical vibration's kinetic energy is 73% Bi and 20% Nb, and the highest one's 99% O.", "The structure's symmetry forbids piezoelectricity.", "The remaining notes are on the crystal's structure and ground state.", "Without spin–orbit coupling, a wide gap in r²SCAN of an oxide of Bi is typically within about 10% of the measured edge of absorption."]}, "run_times": {"this_property": ["r²SCAN DFPT Γ-point phonons, permittivity and Born charges with their ground state (34 atoms, 32 k-points, further k-points of its own for the field's response): 2.3 min on 16 vCPUs (AMD EPYC)."]}}